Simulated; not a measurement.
{"formula": "La3InAl2", "space_group": "P-3m1", "property": "electric field gradients and quadrupole couplings", "method": {"name": "r²SCAN", "program": "dft", "known_error": "In our tests on 74 crystals, 83 quadrupole couplings of various elements lay typically 10% from the measured ones, and within 25% four times in five, though small ones can be far off."}, "notes": ["The gradients are for atoms at rest. Vzz is the tensor's principal value of largest size. A coupling is the size of eQVzz/h, for the isotope's tabulated quadrupole moment Q (Stone, IAEA, INDC(NDS)-0833, 2021). A site's number counts its element's sites in the structure's order.", "Spin–orbit coupling is left out, which can move the gradients at and beside In. In our tests it moved some heavy elements' by next to nothing, and Bi's in Bi₂Se₃ by over half."], "caution": "Some of these results are doubtful; see the notes after them.", "values": {"sites": {"La1": {"Vzz_1e21_V_per_m2": 0.23, "asymmetry": 0.0, "isotope": "139La", "quadrupole_coupling_size_MHz": 1.12, "highest_NQR_line_MHz": 0.241}, "La2": {"Vzz_1e21_V_per_m2": null}, "La3": {"Vzz_1e21_V_per_m2": -0.26, "asymmetry": 0.0, "isotope": "139La", "quadrupole_coupling_size_MHz": 1.32, "highest_NQR_line_MHz": 0.283}, "In": {"Vzz_1e21_V_per_m2": null}, "Al1": {"Vzz_1e21_V_per_m2": 0.06, "asymmetry": 0.0, "Vzz_axis": "along c (towards a neighbouring La)", "isotope": "27Al", "quadrupole_coupling_size_MHz": 0.203, "highest_NQR_line_MHz": 0.061}, "Al2": {"Vzz_1e21_V_per_m2": 0.35, "asymmetry": 0.0, "Vzz_axis": "along c (towards a neighbouring La)", "isotope": "27Al", "quadrupole_coupling_size_MHz": 1.25, "highest_NQR_line_MHz": 0.376}, "Al3": {"Vzz_1e21_V_per_m2": -0.11, "asymmetry": 0.0, "Vzz_axis": "along c (towards a neighbouring La)", "isotope": "27Al", "quadrupole_coupling_size_MHz": 0.401, "highest_NQR_line_MHz": 0.12}}}, "structure": {"cell": {"a": 5.466, "c": 13.395}, "sites": [["La", "2c", 0, 0, 0.2442], ["La", "2d", "1/3", "2/3", 0.0782], ["La", "2d", "1/3", "2/3", 0.5835], ["In", "2d", "1/3", "2/3", 0.3315], ["Al", "1a", 0, 0, 0], ["Al", "1b", 0, 0, 0.5], ["Al", "2d", "1/3", "2/3", 0.8322]], "relaxed_in": "r²SCAN", "starting_structure": "a calculated one from the Alexandria database"}, "ground_state": {"method": "r²SCAN", "program": "dft", "energy_above_hull_meV_per_atom": 72, "magnetic_order": "none"}, "notes_on_the_results": {"notes": ["In 10²¹ V/m², Vzz comes out as +0.19 (asymmetry 0.00) at La2 and −0.19 (asymmetry 0.00) at In. That isn't given as a value, since it changes much with the k-points.", "At Al1, a coarser mesh of k-points changes the gradient by 35%.", "At Al2, a coarser mesh of k-points changes the gradient by 7%.", "At Al3, a coarser mesh of k-points changes the gradient by 14%.", "By Löwdin's projections, Al1's p orbital along the axis of Vzz holds 0.70 electrons, and the two across it 0.71 each on average; Al2's p orbital along the axis of Vzz holds 0.69 electrons, and the two across it 0.71 each on average; Al3's p orbital along the axis of Vzz holds 0.71 electrons, and the two across it 0.70 each on average. These counts move charge from anions to cations, so they compare only between sites with like neighbours, and to about 0.03 electron. In our tests an imbalance of under 0.2 electron followed the gradient poorly.", "At La1 and La3, a coarser mesh of k-points may change the gradient by up to a quarter, or by 0.04 × 10²¹ V/m² where it is small."]}, "run_times": {"this_property": ["r²SCAN single point with electric field gradients (12 atoms, 576 k-points): 10 s on 16 vCPUs (Intel Xeon).", "r²SCAN single point with electric field gradients (12 atoms, 243 k-points): 28 s on 4 vCPUs (Intel Xeon).", "r²SCAN single point (12 atoms, 243 k-points): 22 s on 4 vCPUs (AMD EPYC).", "Together these used 6.0 vCPU-minutes."]}}